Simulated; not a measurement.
{"formula": "Hf2Ni3Rh3", "space_group": "Pmmm", "property": "plasma frequency and Fermi velocity", "method": {"name": "r²SCAN", "program": "The DFT code and BoltzTraP2 26.3.1", "known_error": "In our tests on 28 metals, its plasma frequencies missed the measured ones by 13% in the median and were mostly too high, most of all in the magnets Fe and FeSn, at 1.7 and 2.6 times the measured."}, "notes": ["BoltzTraP2 interpolated the bands from 5517 irreducible k-points. The sums over the Fermi surface are at 300 K, without spin–orbit coupling. The plasma frequency is Drude's, unscreened. All electrons are taken to have one mean free path λ, which isn't calculated. Correlations that make electrons heavier are left out.", "These are the figures of the magnetic order that is given, and can change much with that order.", "The remaining notes are on the crystal's structure and ground state.", "r²SCAN can give a metal moments that are too large, or that the real one lacks, and can choose the wrong order."], "values": {"plasma_frequency_eV": 4.16, "rms_fermi_velocity_1e5_m_per_s": 4.74, "resistivity_times_mean_free_path_1e-16_ohm_m2": 14.5, "lowest_plasma_frequency_eV": 3.59, "highest_plasma_frequency_eV": 4.5, "resistivity_times_mean_free_path_along_best_axis_1e-16_ohm_m2": 12.1, "resistivity_times_mean_free_path_along_worst_axis_1e-16_ohm_m2": 21.7, "spin_polarisation_of_current_percent": -13}, "structure": {"cell": {"a": 3.839, "b": 3.883, "c": 7.484}, "sites": [["Hf", "2q", 0, 0, 0.2489], ["Ni", "1e", 0, 0.5, 0], ["Ni", "2t", 0.5, 0.5, 0.2446], ["Rh", "1b", 0.5, 0, 0], ["Rh", "1d", 0.5, 0, 0.5], ["Rh", "1g", 0, 0.5, 0.5]], "relaxed_in": "r²SCAN", "starting_structure": "a calculated one, made by putting other elements into a structure from the Materials Project or the Crystallography Open Database and relaxing it with the learned potential PET-OMat"}, "ground_state": {"method": "r²SCAN", "program": "dft", "energy_above_hull_meV_per_atom": 0, "magnetic_order": "ferromagnetic"}, "notes_on_the_results": {"notes": ["The plasma frequency is 4.50 eV along b, 4.33 along a and 3.59 along c, with a root mean square of 4.16.", "The resistivity times λ is 12.1 × 10⁻¹⁶ Ω m² along b, 12.8 along a and 21.7 along c, with a harmonic mean of 14.5.", "The mean plasma frequency is 2.74 eV for the majority spin and 3.12 eV for the minority spin, which add in squares. In these sums the two spins have 0.12 and 0.29 states per eV and atom, with root-mean-square velocities of 5.87 and 4.21 × 10⁵ m/s. With one relaxation time, the current's spin polarisation is 13%, in favour of the minority spin."]}, "run_times": {"this_property": ["r²SCAN single point with band energies, 22 runs (8 atoms, 800 k-points, spin-polarised): from 19 s (bands at 125 k-points) to 46 s (bands at 552 k-points) on 16 vCPUs, summing to 10 min.", "BoltzTraP2, band interpolation and Boltzmann transport, 4 runs (8 atoms): from 10 s (16 bands, 125 irreducible k-points) to 33 s (16 bands, 2,047 irreducible k-points) on 4 vCPUs (Intel Xeon), summing to 70 s.", "BoltzTraP2, band interpolation and Boltzmann transport (8 atoms, 16 bands, 5,517 irreducible k-points): 1.8 min on 32 vCPUs (Intel Xeon).", "Together these used 3.8 vCPU-hours."]}}